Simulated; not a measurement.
{"formula": "Ag9Si2O8(NO3)", "space_group": "P1", "property": "band gap", "method": {"name": "HSE06, without phonons or spin–orbit coupling, but for the values that name the coupling", "program": "dft", "known_error": "In our tests on 80 compounds of Cu or Ag, HSE06 missed the measured gap by 0.35 eV on average, and was usually too narrow."}, "notes": ["Coordinates of k are in the reciprocal axes of the conventional cell."], "caution": "The crystal's structure or ground state is in some doubt; see the notes after the results.", "values": {"band_gap_eV": 1.51, "gap_type": "indirect", "valence_top_at": "zone-boundary point k = (0, 0.5, 0)", "conduction_bottom_at": "Γ", "least_direct_gap_eV": 1.61, "least_direct_gap_at": "Γ", "band_gap_with_spin_orbit_eV": 1.5}, "structure": {"cell": {"a": 5.811, "b": 6.733, "c": 8.61, "alpha": 104.43, "beta": 97.02, "gamma": 98.06}, "sites": [["Ag", "1a", 0, 0, 0], ["Ag", "1a", -0.0169, 0.4081, 0.9589], ["Ag", "1a", 0.1524, 0.7298, 0.6265], ["Ag", "1a", 0.252, 0.2239, 0.6318], ["Ag", "1a", 0.2696, 0.8986, 0.3513], ["Ag", "1a", 0.4895, 0.2116, 0.9783], ["Ag", "1a", 0.6951, 0.5005, 0.617], ["Ag", "1a", 0.7213, 0.1755, 0.3201], ["Ag", "1a", 0.8171, 0.6733, 0.3361], ["Si", "1a", 0.2498, 0.3836, 0.2987], ["Si", "1a", 0.7249, 0.0231, 0.6611], ["N", "1a", 0.4943, 0.7156, 0.9903], ["O", "1a", 0.0928, 0.528, 0.2179], ["O", "1a", 0.0981, 0.1461, 0.2607], ["O", "1a", 0.3696, 0.5942, 0.8638], ["O", "1a", 0.3178, 0.4844, 0.4958], ["O", "1a", 0.4805, 0.0311, 0.7378], ["O", "1a", 0.4091, 0.8575, 0.0767], ["O", "1a", 0.4948, 0.3786, 0.2224], ["O", "1a", 0.6576, 0.925, 0.4641], ["O", "1a", 0.7037, 0.6972, 1.0304], ["O", "1a", 0.8786, 0.8759, 0.7414], ["O", "1a", 0.8797, 0.2604, 0.7007]], "relaxed_in": "r²SCAN", "starting_structure": "a calculated one from the Materials Project"}, "ground_state": {"method": "r²SCAN", "program": "dft", "energy_above_hull_meV_per_atom": 8, "band_gap_eV": 0.6, "magnetic_order": "none"}, "notes_on_the_results": {"notes": ["The gap with spin–orbit coupling is HSE06's, less the 0.01 eV that the coupling takes from the gap in r²SCAN on this structure.", "The remaining notes are on the crystal's structure and ground state.", "The crystal's relaxation moved far from the starting structure."]}, "run_times": {"this_property": ["HSE06 single point with band energies (23 atoms, 60 k-points, bands at 7 k-points): 63 s on 32 vCPUs (AMD EPYC).", "r²SCAN+SOC single point with band energies (23 atoms, 60 k-points, with a search for the band edges over many further k-points): 2.9 min on 16 vCPUs (AMD EPYC).", "Together these used 80 vCPU-minutes.", "Of these, the runs added for a study of the band edges with spin–orbit coupling (methods run: r²SCAN+SOC) used 47 vCPU-minutes.", "A calculation may also rest on runs that weren't added for it."]}}